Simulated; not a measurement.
{"formula": "La2CF2", "space_group": "P-3m1", "property": "infrared spectrum", "method": {"name": "r²SCAN, from the harmonic vibrations at Γ and the Born charges", "program": "dft", "known_error": "In our tests of r²SCAN on 200 measured infrared and Raman lines of 41 crystals, half of the frequencies were within 1.6% and nine in ten within 7%, soft ones worst, but no intensity was compared with a measurement."}, "notes": ["By symmetry, the optical modes are 2A1g + 2Eg, seen in Raman spectra alone; and 2A2u + 2Eu, seen in infrared spectra alone.", "Only a few kinds of bond are examined in naming a mode's motion, so it may also stretch others.", "The lines are at their harmonic, transverse frequencies. Stability away from Γ wasn't calculated. Intensities are areas, averaged over directions and for a mole of the formula as it's written. A relative one has the largest as 100, and is null where symmetry forbids the line. Brackets give the direction of the field that is absorbed. Only the main shares of the kinetic energy are given."], "structure": {"cell": {"a": 3.948, "c": 6.756}, "sites": [["La", "2d", "1/3", "2/3", 0.219], ["C", "1a", 0, 0, 0], ["F", "2d", "1/3", "2/3", 0.6133]], "relaxed_in": "r²SCAN", "starting_structure": "a calculated one from the Open Quantum Materials Database"}, "values": {"infrared_active_lines": 4, "strongest_line_cm-1": 123, "its_intensity_km_per_mol": 5335, "total_intensity_km_per_mol": 6706, "highest_polar_longitudinal_frequency_cm-1": 503, "lines": [{"frequency_cm-1": 91, "symmetry": "Eg", "relative_intensity": null, "raman_active": true, "kinetic_energy": "La 98%"}, {"frequency_cm-1": 123, "symmetry": "Eu (⊥ c)", "relative_intensity": 100, "raman_active": false, "kinetic_energy": "C 59%, F 29%", "motion": "stretches La–C"}, {"frequency_cm-1": 184, "symmetry": "A2u (∥ c)", "relative_intensity": 15, "raman_active": false, "kinetic_energy": "F 80%", "motion": "stretches La–F"}, {"frequency_cm-1": 189, "symmetry": "A1g", "relative_intensity": null, "raman_active": true, "kinetic_energy": "La 88%"}, {"frequency_cm-1": 244, "symmetry": "Eu (⊥ c)", "relative_intensity": 7, "raman_active": false, "kinetic_energy": "F 60%, C 38%"}, {"frequency_cm-1": 268, "symmetry": "Eg", "relative_intensity": null, "raman_active": true, "kinetic_energy": "F 98%", "motion": "stretches La–F"}, {"frequency_cm-1": 290, "symmetry": "A1g", "relative_intensity": null, "raman_active": true, "kinetic_energy": "F 88%", "motion": "stretches La–F"}, {"frequency_cm-1": 470, "symmetry": "A2u (∥ c)", "relative_intensity": 3, "raman_active": false, "kinetic_energy": "C 91%", "motion": "stretches La–C"}]}, "ground_state": {"method": "r²SCAN", "program": "dft", "energy_above_hull_meV_per_atom": 4, "magnetic_order": "none"}, "notes_on_the_results": {"notes": ["The Born charges, as means over directions and each element's atoms, are 3.95 for La, −4.24 for C and −1.83 for F. A line's dipole needn't follow from the mean Born charges, since their principal values run from −5.35 to −2.02 for C.", "The remaining notes are on the crystal's structure and ground state.", "At its size, the gap in r²SCAN is typically 20 to 40% too narrow, by our tests, and can be under half the real one."]}, "run_times": {"this_property": ["r²SCAN DFPT Γ-point phonons, permittivity and Born charges with their ground state (5 atoms, 288 k-points, further k-points of its own for the field's response): 20 s on 16 vCPUs (Intel Xeon).", "r²SCAN DFPT Γ-point phonons with their ground state (5 atoms, 1,125 k-points): 37 s on 16 vCPUs (Intel Xeon).", "Together these used 15 vCPU-minutes."]}}